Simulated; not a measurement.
{"formula": "SrSiO3", "space_group": "Pna2_1", "property": "lattice thermal conductivity", "of": {"temperature_K": 300}, "method": {"name": "the phonons' Boltzmann equation with three-phonon, four-phonon and isotope scattering, and wave-like tunnelling between branches, on forces from r²SCAN", "program": "The DFT code, phono3py 4.13 and FourPhonon 1.3, with our own scripts for the force constants", "known_error": "In our test of r²SCAN near 300 K on 44 crystals that are bonded in three dimensions, it lay typically 13% above single crystals' measured values and 50% above polycrystals', and one in ten was off by a factor of 2."}, "notes": ["The crystal is taken as perfectly ordered, and any mixing of its elements on one kind of site, as in a solid solution, would usually lower the conductivity, and greatly if their masses differ widely.", "The conductivity is a mean over directions, for the perfect lattice as it is at 0 K, whether or not that survives to this temperature.", "The force constants were fitted to the forces in 70 randomly displaced supercells, with Born charges found by perturbation theory with r²SCAN.", "The strongest bonds set the cubic forces' share, which says little of a loosely held atom.", "The carriers' medians are weighted by the heat that each mode carries, and that of the free path needn't be the product of the other two. These medians follow whichever modes still carry the heat, so more scattering can raise them.", "The carriers' speed along a direction is only its part that way, and the figures that name no direction are of the mean.", "Branches are counted from the lowest at each wavevector.", "The phonons' mesh has 315 wavevectors, and a listed mode's share of the heat is that of all its equivalent wavevectors together. The modes nearest Γ also stand for the longer waves that the mesh misses, so their shares, and those of the lowest frequencies, depend on the mesh.", "Tunnelling between branches is in the conductivity, and is left out of the shares of the heat and of the medians.", "An element's sites are numbered in the order in which the structure lists them.", "Wavevectors q are in the reciprocal axes of the conventional cell.", "The remaining notes are on the crystal's structure and ground state.", "The gap in r²SCAN is typically 20 to 30% too narrow, by our tests."], "caution": "Some of these results are doubtful; see the notes after them.", "values": {"conductivity_W_per_m_K": 3.8, "conductivity_by_axis_W_per_m_K": {"a": 4.4, "b": 2.3, "c": 4.7}, "isotopically_pure_conductivity_W_per_m_K": 3.8, "conductivity_in_100_nm_grains_W_per_m_K": 2.7, "conductivity_by_axis_within_one_100_nm_grain_W_per_m_K": {"a": 2.9, "b": 1.7, "c": 3.4}, "frequency_below_which_heat_is_carried_in_100_nm_grains_cm-1": {"50%": 60, "90%": 417}, "percent_of_heat_by_the_lowest_three_branches_in_100_nm_grains": 50, "lattice_thermal_diffusivity_mm2_per_s": 2.3, "isochoric_heat_capacity_MJ_per_m3_K": 1.69, "heat_carriers": {"median_free_path_nm": 36, "median_speed_km_per_s": 2.9, "median_lifetime_ps": 11, "percent_of_heat_capacity_that_carries_half_the_heat": 1.0}, "heat_carriers_along_the_best_direction": {"median_speed_km_per_s": 2.6, "median_lifetime_ps": 9.2, "percent_of_heat_capacity_that_carries_half_the_heat": 0.63}, "heat_carriers_along_the_worst_direction": {"median_speed_km_per_s": 2.1, "median_lifetime_ps": 11, "percent_of_heat_capacity_that_carries_half_the_heat": 0.39}, "frequency_below_which_heat_is_carried_cm-1": {"50%": 50, "90%": 182}, "percent_of_heat_by_frequency_cm-1": {"0 to 50": 50, "50 to 100": 31, "100 to 150": 7, "150 to 200": 3, "200 to 250": 1, "250 to 300": 1, "300 to 350": 1, "350 to 400": 0, "400 to 450": 1, "450 to 500": 2, "over 500": 4}, "percent_of_heat_by_branch": {"1": 22, "2": 24, "3": 14, "4": 16, "5": 5, "6": 1, "7 to 60": 18}, "modes_that_carry_the_most_heat": [{"branch": 2, "at": "q = (0, 0, 1/9)", "equivalent_wavevectors": 2, "frequency_cm-1": 27, "speed_km_per_s": 3.4, "lifetime_ps": 69, "percent_of_heat": 3.7}, {"branch": 1, "at": "q = (1/7, 1/5, 0)", "equivalent_wavevectors": 4, "frequency_cm-1": 24, "speed_km_per_s": 3.1, "lifetime_ps": 51, "percent_of_heat": 3.3}, {"branch": 2, "at": "q = (0, 1/5, 1/9)", "equivalent_wavevectors": 4, "frequency_cm-1": 32, "speed_km_per_s": 3.2, "lifetime_ps": 43, "percent_of_heat": 3.2}, {"branch": 2, "at": "q = (1/7, 0, 0)", "equivalent_wavevectors": 2, "frequency_cm-1": 23, "speed_km_per_s": 3.1, "lifetime_ps": 74, "percent_of_heat": 3.0}, {"branch": 1, "at": "q = (1/7, 0, 0)", "equivalent_wavevectors": 2, "frequency_cm-1": 23, "speed_km_per_s": 3.0, "lifetime_ps": 75, "percent_of_heat": 2.8}, {"branch": 4, "at": "q = (1/7, 1/5, 0)", "equivalent_wavevectors": 4, "frequency_cm-1": 55, "speed_km_per_s": 5.5, "lifetime_ps": 11, "percent_of_heat": 2.3}, {"branch": 2, "at": "q = (1/7, 1/5, 1/9)", "equivalent_wavevectors": 8, "frequency_cm-1": 39, "speed_km_per_s": 2.9, "lifetime_ps": 21, "percent_of_heat": 2.2}, {"branch": 1, "at": "q = (0, 1/5, 1/9)", "equivalent_wavevectors": 4, "frequency_cm-1": 30, "speed_km_per_s": 3.2, "lifetime_ps": 28, "percent_of_heat": 2.1}], "heat_capacity_weighted_anharmonic_linewidth_percent_of_frequency": 2.5, "cubic_forces_at_classical_thermal_displacements_percent_of_harmonic": 14, "four_phonon_percent_of_heat_carrying_phonons_scattering": 14, "tunnelling_percent_of_conductivity": 7}, "structure": {"cell": {"a": 6.445, "b": 11.327, "c": 4.688}, "sites": [["Sr", "4a", 0.0908, 0.1326, 0], ["Si", "4a", 0.1404, 0.4682, 0.0655], ["O", "4a", 0.0793, 0.5028, 0.3993], ["O", "4a", 0.1659, 0.0527, 0.4878], ["O", "4a", 0.2066, 0.3327, 0.037]], "relaxed_in": "r²SCAN", "starting_structure": "a calculated one from the Alexandria database"}, "ground_state": {"method": "r²SCAN", "program": "dft", "energy_above_hull_meV_per_atom": 75, "magnetic_order": "none"}, "notes_on_the_results": {"notes": ["The conductivity would be 17% higher without four-phonon scattering, and 1% lower in the relaxation-time approximation.", "Our own correction for the longest sound waves, which phono3py's mesh samples poorly, gives 14% of the conductivity.", "The grains' walls are taken to scatter every phonon. The conductivity in grains includes 0.25 W/(m K) of tunnelling, which was calculated again with the walls' scattering added to the modes' widths. The values by axis within one grain include tunnelling.", "Tunnelling isn't calculated again for the mean values without four-phonon scattering and with one isotope of each element, but is held at 0.25 W/(m K).", "By the fitted force constants, the lowest optical mode at Γ is 20 cm⁻¹, moving the atoms mostly along c, with 59% of its kinetic energy on Sr, 26% on O (12% on O2 and 11% on O1) and 15% on Si; and the lowest mode of the waves that double the cell, at q = (0, 1/2, 0), is 14 cm⁻¹, moving the atoms mostly along c, with 56% of its kinetic energy on Sr, 28% on O (11% on O2 and 10% on O1) and 16% on Si. Under 40 cm⁻¹ the fit can be off by tens of cm⁻¹, and can hide a weak instability. A mode can be low because its atoms are heavy, so these shares needn't show which atom is held most loosely.", "In its harmonic spectrum, by frozen waves, a mode at Γ or on the zone's boundary is too soft, beside the calculation's noise, to be sure of its frequency or that it's real.", "The remaining notes are on the crystal's structure and ground state.", "The crystal lies 75 meV per atom above another structure of this formula, a measured one (COD 2006166) in space group C2/c."]}, "run_times": {"this_property": ["Drawing of randomly displaced supercells: 2 s on 4 vCPUs (Intel Xeon).", "r²SCAN single point, 62 runs: from 6 s (100 atoms, 2 k-points) to 35 s (100 atoms, 6 k-points) on 16 vCPUs, summing to 13 min.", "r²SCAN single point, 12 runs: from 28 s (60 atoms, 3 k-points) to 40 s (60 atoms, 4 k-points) on 4 vCPUs (Intel Xeon), summing to 6.6 min.", "r²SCAN DFPT permittivity and Born charges with their ground state (20 atoms, 30 k-points, further k-points of its own for the field's response): 16 s on 16 vCPUs (Intel Xeon).", "phono3py and FourPhonon, phonon Boltzmann transport with three-phonon scattering and randomly sampled four-phonon processes, after a fit of force constants to given forces (20 atoms, 315 three-phonon q-points): 6.3 min on 16 vCPUs (AMD EPYC).", "Together these used 5.8 vCPU-hours."]}}